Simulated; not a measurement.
{"formula": "ZrPdGa2", "space_group": "Cmcm", "property": "plasma frequency and Fermi velocity", "method": {"name": "r²SCAN", "program": "The DFT code and BoltzTraP2 26.3.1", "known_error": "In our tests on 28 metals, its plasma frequencies missed the measured ones by 13% in the median and were mostly too high, most of all in the magnets Fe and FeSn, at 1.7 and 2.6 times the measured."}, "notes": ["BoltzTraP2 interpolated the bands from 261 irreducible k-points. The sums over the Fermi surface are at 300 K, without spin–orbit coupling. The plasma frequency is Drude's, unscreened. All electrons are taken to have one mean free path λ, which isn't calculated. Correlations that make electrons heavier are left out."], "caution": "The crystal's structure or ground state is in some doubt; see the notes after the results.", "structure": {"cell": {"a": 4.241, "b": 9.95, "c": 6.334}, "sites": [["Zr", "4c", 0, 0.08, 0.25], ["Pd", "4c", 0, 0.794, 0.25], ["Ga", "8f", 0, 0.3763, 0.0488]], "relaxed_in": "r²SCAN", "starting_structure": "a calculated one from the Alexandria database"}, "values": {"plasma_frequency_eV": 4.05, "rms_fermi_velocity_1e5_m_per_s": 4.63, "resistivity_times_mean_free_path_1e-16_ohm_m2": 17.8, "lowest_plasma_frequency_eV": 3.26, "highest_plasma_frequency_eV": 4.53, "resistivity_times_mean_free_path_along_best_axis_1e-16_ohm_m2": 14.0, "resistivity_times_mean_free_path_along_worst_axis_1e-16_ohm_m2": 26.8}, "ground_state": {"method": "r²SCAN", "program": "dft", "energy_above_hull_meV_per_atom": 11, "magnetic_order": "none"}, "notes_on_the_results": {"notes": ["The plasma frequency is 4.53 eV along b, 4.26 along a and 3.26 along c, with a root mean square of 4.05. On their own k-mesh, these sums have 0.49 states per eV and atom at the Fermi level.", "The resistivity times λ is 14.0 × 10⁻¹⁶ Ω m² along b, 16.6 along a and 26.8 along c, with a harmonic mean of 17.8.", "The remaining notes are on the crystal's structure and ground state.", "The crystal lies 11 meV per atom above another structure of this formula, one from Alexandria in space group Pnma."]}, "run_times": {"this_property": ["r²SCAN single point with band energies (8 atoms, 320 k-points, bands at 108 k-points): 21 s on 4 vCPUs (AMD EPYC).", "r²SCAN single point with band energies, 2 runs (8 atoms, 320 k-points): 12 s (bands at 261 k-points) and 16 s (bands at 320 k-points) on 16 vCPUs (AMD EPYC).", "BoltzTraP2, band interpolation and Boltzmann transport, 2 runs (8 atoms, 4 bands): 7 s (108 irreducible k-points) and 8 s (261 irreducible k-points) on 4 vCPUs (AMD EPYC).", "Together these used 9.9 vCPU-minutes."]}}